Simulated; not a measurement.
{"title": "Diffusion of Y through IrSi, by Ir vacancies", "series": ["Guests in IrSi, on the Ir site", "Y in silicides, on a metal's site"], "method": "Plane-wave PAW DFT in our DFT code, in a neutral periodic cell of the ideal crystal, of fixed size, at 0 K, with no zero-point energy or spin–orbit coupling. The learned potential PET-OMat-S 1.0 proposed starting structures, and gives none of the values. r²SCAN relaxed them with quicker settings: a 2×2×2 k-mesh, a smearing of 0.2 eV, coarser grids, larger cores for a host's late metals, and plane waves that fade out around 390 eV. r²SCAN's energies are single points at those structures, on a 6×6×5 mesh (interpolated from a coarser one) with that cutoff at 570 eV and a search for lower electronic and magnetic states, and are extrapolated from a smearing of 0.1 eV to none. PBEsol, RPBE and optB86b-vdW gave single points on the coarse mesh, with spin only where r²SCAN has moments and with those structures stretched to each one's own lattice, and take r²SCAN's correction for the mesh.", "search": "The potential found 24 forms and tried 113 paths between them. r²SCAN then made 34 relaxations, screened the saddles that could matter by single points, and made 28 climbing-image elastic bands, from bent starts. No saddle's vibrations were calculated. The search allows one vacancy, within 5.1 Å of the guest, and at most one host atom on a wrong site, so it leaves out clusters of vacancies. This is diffusion through the perfect lattice, while in a real film grain boundaries are often much faster.", "definitions": "The migration barrier is the highest saddle of the lowest path found on which the guest can travel without end, over the defect's lowest form. The pair has to travel as a whole, so the vacancy must also get round the guest, or leave it and come back. A binding energy is positive where the two attract. The activation energies are the highest saddle over the lone guest on its site, with and without the cost of making the vacancy, and hold at low temperature while few guests are paired. But where a vacancy costs less than the binding energy, most guests on these sites are paired in equilibrium, so the one with equilibrium vacancies counts from the pair, and equals the migration barrier. Clusters aren't allowed for. A guest that prefers another sort of site has to pay that difference too. A removed host atom goes to a reservoir at either of two limits. Each is where the host meets that pure element (face-centred cubic Ir; diamond-cubic Si) or, if that comes first, where the other element's vacancies cost nothing. Each method has its own limits, which are named as in r²SCAN. These are outer bounds, which ignore antisites, the host's other compounds and any that the guest would form. A relaxation volume is by how much the defect would swell the crystal at a fixed shape (which the bulk modulus also assumes), and directions are on the conventional cell's three axes.", "known_errors": "Against measurements, the main method's activation energies with equilibrium vacancies, taken at a pure element's chemical potential or midway between the two and not at these records' narrower limits, were 51% off on average (2.25 eV, and at worst 101% too high, for Mo in MoSi₂) for 10 cases in TiC, ZrC, NbC, NiAl, MoSi₂, TiSi₂, CoSi₂ and TiN, and 9 were too high. That misses our mark for the values. The other functionals erred alike. The cell's size and the search's limits explain a part. The rest, which wasn't tested, is probably that real samples are off stoichiometry, and diffuse by clusters of defects or along boundaries. So diffusion in a real film may be many decades faster. The barrier wasn't checked apart from the other terms. In tests, a final mesh 1.6 times as dense moved 9 barriers by 0.01 eV on average (0.4% of their size, and 0.03 eV at most), and 21 vacancies' formation energies by 0.03 eV on average (1.4% of their size, and 0.13 eV at most). Cells of twice the size moved 14 barriers by 0.09 eV on average (3.0% of their size, and 0.39 eV at most), and 12 vacancies' formation energies by 0.07 eV on average (2.3% of their size, and 0.29 eV at most). VASP in our DFT code's place moved 7 barriers by 0.01 eV on average (0.3% of their size, and 0.02 eV at most), and 4 vacancies' formation energies by 0.01 eV on average (0.3% of their size, and 0.02 eV at most). The search can miss a lower path or form. Of 53 routes that a test searched again, twice as hard and with other potentials, 4 ended with a saddle or a resting form over 0.1 eV lower, and 2 with one that much higher, by up to 23% of the barrier. Binding energies are less sure in proportion. The denser mesh moved 7 of them by 0.03 eV on average (9% of their size, and 0.06 eV at most), and the larger cells moved 10 by 0.04 eV (10%, and 0.14 eV at most).", "doubts": ["Some of these results are doubtful; see the notes after them."], "host": {"name": "IrSi", "structure": "MnP type", "space_group": "Pnma (62)", "r²SCAN lattice constants, Å": [5.54, 3.259, 6.265], "r²SCAN bulk modulus, GPa": 242, "supercell": "96 sites, at least 11.61 Å from their images", "formation energy, eV per atom": {"r²SCAN": -0.73, "PBEsol": -0.73, "RPBE": -0.66, "optB86b-vdW": -0.65}, "r²SCAN mean Bader charges, e": {"Ir": -1.32, "Si": 1.32}, "r²SCAN chemical potentials, in eV from the pure elements'": {"Ir-rich": {"Ir": 0.0, "Si": -1.46}, "Si-rich": {"Ir": -1.46, "Si": 0.0}}}, "values": {"migration barrier, eV": {"r²SCAN": 2.42, "PBEsol": 2.49, "RPBE": 2.22, "optB86b-vdW": 2.38}, "vacancy's formation energy, eV": {"against pure Ir": {"r²SCAN": 1.83, "PBEsol": 1.8, "RPBE": 1.65, "optB86b-vdW": 1.65}, "Ir-rich": {"r²SCAN": 1.83, "PBEsol": 1.8, "RPBE": 1.65, "optB86b-vdW": 1.65}, "Si-rich": {"r²SCAN": 0.37, "PBEsol": 0.34, "RPBE": 0.32, "optB86b-vdW": 0.36}}, "activation energy with equilibrium vacancies, eV": {"Ir-rich": {"r²SCAN": 3.49, "PBEsol": 3.58, "RPBE": 3.21, "optB86b-vdW": 3.36}, "Si-rich": {"r²SCAN": 2.42, "PBEsol": 2.49, "RPBE": 2.22, "optB86b-vdW": 2.38}}, "binding energy of the lowest pair, eV": {"r²SCAN": 0.76, "PBEsol": 0.7, "RPBE": 0.66, "optB86b-vdW": 0.68}, "activation energy at a fixed concentration of vacancies, eV": {"r²SCAN": 1.66, "PBEsol": 1.78, "RPBE": 1.56, "optB86b-vdW": 1.7}, "r²SCAN binding energy of a pair 4.04 Å apart, partly with the quicker settings, eV": 0.03, "directions": "That barrier is for travel along [0 1 0] or any equivalent. A vacancy that goes further than 5.1 Å from the guest wasn't tried, and might open more directions at that barrier.", "migration barrier within the (0 0 1) plane or any equivalent (an upper bound), eV": {"r²SCAN": 3.09, "PBEsol": 3.39, "RPBE": 2.9, "optB86b-vdW": 3.13}, "migration barrier in all three dimensions (an upper bound), eV": {"r²SCAN": 3.44, "PBEsol": 3.39, "RPBE": 3.09, "optB86b-vdW": 3.16}, "agreement": "r²SCAN, PBEsol, RPBE and optB86b-vdW put the migration barrier from 2.22 to 2.49 eV, a spread of 11% of r²SCAN's value."}, "rates": {"about": "Each is log₁₀ of a rate in s⁻¹, as ν exp(−E/kT) with that functional's energy. ν is 3.5 THz, the frequency in a sine-shaped well of the limiting hop's r²SCAN height, length and mass. That leaves out the entropy and the number of equivalent hops, which can add two or more decades, and an error of 0.1 eV is 0.75 decades at 400 °C.", "one pair's passages over the highest saddle": {"100 °C": {"r²SCAN": -20.1, "PBEsol": -21.0, "RPBE": -17.5, "optB86b-vdW": -19.6}, "400 °C": {"r²SCAN": -5.5, "PBEsol": -6.1, "RPBE": -4.1, "optB86b-vdW": -5.3}, "800 °C": {"r²SCAN": 1.2, "PBEsol": 0.9, "RPBE": 2.1, "optB86b-vdW": 1.4}}}, "the lowest form, in r²SCAN": {"form": "The guest lies off the sites, 1.19 Å from the nearest. Empty or shared sites: Ir (1.2 Å from the guest), Si (1.3 Å from the guest). An atom of Si (3.0 Å from the guest) stands on a site of Ir.", "guest's nearest atoms' distances, Å": {"Ir": [2.72, 2.79, 3.03, 3.07, 3.25, 3.31], "Si": [2.78, 2.82, 2.88, 2.95, 3.05, 3.07, 3.52]}, "guest's Bader charge, e": 1.72, "guest's Bader volume, Å³": 13.4, "guest's moment, μB": 0.0, "relaxation volume, Å³": 7.2, "atoms around the guest (x y z from it, Å)": "Ir 0.27 2.59 -0.79; Si 1.75 -0.96 1.95; Ir -2.59 -1.02 -0.07; Si 2.13 0.82 -1.66; Si -0.90 -2.63 0.74; Si -1.52 -0.95 -2.35; Ir 2.91 -0.80 -0.13; Si -2.33 0.66 1.85; Ir -0.09 0.54 3.02; Si 1.06 2.42 1.58; Ir 0.28 0.58 -3.19; Ir -2.51 2.15 -0.11"}, "the highest saddle, in r²SCAN": {"on a hop in which": "an atom of Ir moves 2.16 Å and an atom of Si moves 1.24 Å", "guest's nearest atoms' distances, Å": {"Ir": [2.8, 2.82, 2.86, 3.18, 3.22, 3.25, 3.26], "Si": [2.83, 2.86, 2.88, 2.88, 2.89, 3.36]}, "guest's Bader charge, e": 1.74, "guest's Bader volume, Å³": 13.2, "guest's moment, μB": 0.0, "relaxation volume, Å³": 15.6, "atoms around the guest (x y z from it, Å)": "Ir -2.43 0.05 1.39; Ir 0.25 1.86 -2.11; Si -0.69 -1.64 2.20; Ir 0.41 -1.93 -2.06; Si 2.26 -1.73 -0.29; Si -0.97 -0.21 -2.70; Si 2.22 1.81 -0.33; Si -0.78 1.78 2.14; Ir 2.99 0.06 1.06; Ir 0.38 -3.14 0.62; Ir -2.72 0.66 -1.65; Ir 0.33 3.20 0.54; Si 1.56 0.07 2.98"}, "path": {"about": "Energies here are r²SCAN's with the quicker settings, over form A, which is the lowest with the final ones. These hops can be repeated without end, and each round advances the guest by 1.63 Å along [0 1 0] on average.", "forms": {"A": {"energy, eV": 0.0, "form": "The guest lies off the sites, 1.19 Å from the nearest. Empty or shared sites: Ir (1.2 Å from the guest), Si (1.3 Å from the guest). An atom of Si (3.0 Å from the guest) stands on a site of Ir."}, "B": {"energy, eV": 0.03, "form": "The guest lies off the sites, 1.09 Å from the nearest. Empty or shared sites: Ir (1.1 Å from the guest), Si (1.4 Å from the guest), Ir (3.6 Å from the guest). An atom of Si (3.1 Å from the guest) lies off the sites, 2.43 Å from an atom of Ir."}, "C": {"energy, eV": 1.92, "form": "The guest lies off the sites, 0.81 Å from the nearest. Empty or shared sites: Ir (0.8 Å from the guest), Si (1.7 Å from the guest), Ir (3.8 Å from the guest), Ir (3.8 Å from the guest). An atom of Si (2.9 Å from the guest) lies off the sites, 2.26 Å from an atom of Ir. An atom of Ir (3.3 Å from the guest) lies off the sites, 2.24 Å from an atom of Si."}, "D": {"energy, eV": 1.01, "form": "The guest lies off the sites, 1.32 Å from the nearest. Empty or shared sites: Si (1.3 Å from the guest), Ir (1.6 Å from the guest), Ir (1.7 Å from the guest), Si (3.7 Å from the guest). An atom of Si (3.0 Å from the guest) stands on a site of Ir. An atom of Ir (3.2 Å from the guest) lies off the sites, 2.28 Å from an atom of Si. An atom of Si (4.3 Å from the guest) lies off the sites, 2.28 Å from an atom of Ir."}, "E": {"energy, eV": 0.78, "form": "The guest lies off the sites, 1.48 Å from the nearest. Empty or shared sites: Si (1.5 Å from the guest), Ir (1.6 Å from the guest), Ir (1.6 Å from the guest). An atom of Si (2.8 Å from the guest) lies off the sites, 2.27 Å from an atom of Ir."}, "F": {"energy, eV": 0.47, "form": "The guest lies off the sites, 1.51 Å from the nearest. Empty sites: Ir (1.5 Å from the guest), Ir (1.5 Å from the guest)."}}, "hops": [{"from": "B", "to": "C", "in which": "an atom of Ir moves 2.16 Å and an atom of Si moves 1.24 Å", "top, eV": 2.44}, {"from": "C", "to": "B", "in which": "an atom of Ir moves 2.16 Å and an atom of Si moves 1.24 Å", "top, eV": 2.44}, {"from": "B", "to": "D", "in which": "an atom of Ir moves 1.58 Å", "top, eV": 1.42}, {"from": "D", "to": "E", "in which": "an atom of Si moves 1.63 Å and an atom of Ir moves 1.61 Å", "top, eV": 1.63}, {"from": "E", "to": "F", "in which": "an atom of Si moves 1.01 Å", "top, eV": 0.83}, {"from": "F", "to": "E", "in which": "an atom of Si moves 1.01 Å", "top, eV": 0.83}, {"from": "E", "to": "D", "in which": "an atom of Si moves 1.63 Å and an atom of Ir moves 1.61 Å", "top, eV": 1.63}, {"from": "D", "to": "B", "in which": "an atom of Ir moves 1.58 Å", "top, eV": 1.42}]}, "notes_on_the_results": {"doubts": ["With the highest saddle the whole cell distorts (its far half by 0.10 Å), so that energy may depend much on the cell's size.", "A host atom's hop limits the path, and atoms can take wrong sites well under its top. Cycles with two host atoms on wrong sites weren't tried, so the barrier is an upper bound.", "The host's atoms are arranged otherwise in the lowest pair than round the lone vacancy. The other methods take r²SCAN's choice for each, which may itself make their binding energies differ."]}, "run_times": ["r²SCAN relaxation of the perfect supercell, in our DFT code (96 atoms): 40 s on 16 vCPUs (AMD EPYC).", "r²SCAN single points at the full cutoff, on the fine mesh with a search for lower electronic states, and on the coarse mesh, in our DFT code, 8 runs (95 to 96 atoms): 27 to 44 s each on one H100.", "single points in PBEsol, RPBE, optB86b-vdW, in our DFT code, 4 runs (95 to 96 atoms): 10 to 25 s each on one H100.", "relaxations of a reference crystal or molecule in each functional, in our DFT code, 8 runs (1 to 8 atoms): 8 to 105 s each on 8 vCPUs (AMD EPYC, Intel Xeon).", "a search for forms and paths with the learned potential PET-OMat-S 1.0, which only proposes structures (95 atoms): 1,760 s on 8 vCPUs (AMD EPYC).", "a stretch of the search for the lowest path, which is many r²SCAN relaxations and elastic bands, in our DFT code (95 atoms): 605 s on one H100.", "a search for single sites' forms with the learned potential PET-OMat-S 1.0, which only proposes structures, 2 runs (95 to 96 atoms): 45 to 237 s each on 4 vCPUs (Intel Xeon).", "r²SCAN relaxations of one site, in our DFT code, 2 runs (95 to 96 atoms): 61 to 94 s each on 8 vCPUs (AMD EPYC, AMD EPYC 9755)."]}